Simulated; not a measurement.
{"formula": "La3Mg2Au2Si4", "space_group": "Immm", "property": "plasma frequency and Fermi velocity", "method": {"name": "r²SCAN", "program": "The DFT code and BoltzTraP2 26.3.1", "known_error": "In our tests on 28 metals, its plasma frequencies missed the measured ones by 13% in the median and were mostly too high, most of all in the magnets Fe and FeSn, at 1.7 and 2.6 times the measured."}, "notes": ["BoltzTraP2 interpolated the bands from 1013 irreducible k-points. The sums over the Fermi surface are at 300 K, without spin–orbit coupling. The plasma frequency is Drude's, unscreened. All electrons are taken to have one mean free path λ, which isn't calculated. Correlations that make electrons heavier are left out."], "structure": {"cell": {"a": 4.356, "b": 4.361, "c": 26.162}, "sites": [["La", "2a", 0, 0, 0], ["La", "4j", 0.5, 0, 0.3607], ["Mg", "4i", 0, 0, 0.25], ["Au", "4j", 0.5, 0, 0.0911], ["Si", "4i", 0, 0, 0.4543], ["Si", "4j", 0.5, 0, 0.1867]], "relaxed_in": "r²SCAN", "starting_structure": "a calculated one from the Open Quantum Materials Database"}, "values": {"plasma_frequency_eV": 2.46, "rms_fermi_velocity_1e5_m_per_s": 3.7, "resistivity_times_mean_free_path_1e-16_ohm_m2": 34.1, "lowest_plasma_frequency_eV": 1.99, "highest_plasma_frequency_eV": 2.74, "resistivity_times_mean_free_path_along_best_axis_1e-16_ohm_m2": 26.0, "resistivity_times_mean_free_path_along_worst_axis_1e-16_ohm_m2": 51.7}, "ground_state": {"method": "r²SCAN", "program": "dft", "energy_above_hull_meV_per_atom": 25, "magnetic_order": "none"}, "notes_on_the_results": {"notes": ["The plasma frequency is 2.74 eV along b, 2.59 along a and 1.99 along c, with a root mean square of 2.46. On their own k-mesh, these sums have 0.38 states per eV and atom at the Fermi level.", "The resistivity times λ is 26.0 × 10⁻¹⁶ Ω m² along a, 33.0 along b and 51.7 along c, with a harmonic mean of 34.1."]}, "run_times": {"this_property": ["r²SCAN single point with band energies, 7 runs (11 atoms, 200 k-points): from 12 s (bands at 67 k-points) to 37 s (bands at 1,013 k-points) on 16 vCPUs (AMD EPYC), summing to 2.4 min.", "BoltzTraP2, band interpolation and Boltzmann transport, 4 runs (11 atoms, 6 bands): from 3 s (67 irreducible k-points) to 5 s (1,013 irreducible k-points) on 4 vCPUs (AMD EPYC), summing to 15 s.", "Together these used 40 vCPU-minutes."]}}